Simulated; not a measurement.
{"formula": "CrBe12", "space_group": "I4/mmm", "property": "orbital make-up of the electronic states", "method": {"name": "r²SCAN, with Löwdin's projections of the states", "program": "our DFT code", "known_error": "In our tests on 61 crystals, our DFT code and VASP agreed within 0.05 eV on a centre and 1 point on a share nine times in ten, but another choice of orbitals often changes a share by 10 to 60% of itself, and typically moves a centre by 0.1 eV, or by 0.3 for an early metal's d and 0.7 for a metal's p."}, "notes": ["Our DFT code projects the states on free atoms' orbitals, made orthogonal by Löwdin's method, and our own script averages over energy, so counts and shares are approximate.", "A shell's centre is the mean energy of the middle 80% of its filled states, over all its element's atoms, and its marks are the means around their 10% and 90% points. Its count includes its share of the bonds, so a formally empty shell has one too.", "Energies are from the Fermi level, and states are counted down to −17 eV. A shell may have gaps between its marks, so its centre is a mean and needn't be a level. Weight in a distant band can pull a mark far out, and the centre too.", "Densities of states are of both spins, and are converged to about 5%, except beside narrow peaks and in dips. Those at the Fermi level are averaged over about 0.1 eV, so beside a steep edge they take in its tail.", "The remaining notes are on the crystal's structure and ground state.", "r²SCAN puts the magnetic metals Cr, Fe and Co too low in energy beside many of their compounds, so one that has been made can seem unstable, most of all where that element is among its competing phases.", "r²SCAN can give a metal moments that are too large, or that the real one lacks, and can choose the wrong order."], "caution": "Some of these results are doubtful; see the notes after them.", "structure": {"cell": {"a": 7.229, "c": 4.118}, "sites": [["Cr", "2a", 0, 0, 0], ["Be", "8f", 0.25, 0.25, 0.25], ["Be", "8i", 0.349, 0, 0], ["Be", "8j", 0.2871, 0.5, 0]], "relaxed_in": "r²SCAN", "starting_structure": "a calculated one from the Materials Project"}, "values": {"filled_shells": {"Cr 3d": {"electrons_per_atom": 5.0, "centre_eV": -1.96, "lower_mark_eV": -4.2, "upper_mark_eV": -0.6}}, "states_at_the_fermi_level_per_eV_per_atom": 0.19, "mean_states_per_eV_per_atom_in_ranges_from_the_fermi_level": {"−1.5 to 0 eV": 0.24, "−0.3 to 0 eV": 0.17, "0 to 0.3 eV": 0.17, "0 to 1.5 eV": 0.16}, "shares_at_the_fermi_level_percent": {"Cr 3d": 34, "the rest": 66}, "states_at_the_fermi_level_per_eV_per_atom_of_its_element": {"Cr 3d": 0.81}}, "ground_state": {"method": "r²SCAN", "program": "our DFT code", "energy_above_hull_meV_per_atom": 7, "magnetic_order": "ferromagnetic"}, "notes_on_the_results": {"notes": ["Within 1.5 eV of the Fermi level the density of states, per eV and atom and averaged over about 0.1 eV, is highest (0.37) at −1.45 eV. Within 1.5 eV of the Fermi level it is lowest (0.12) at +1.15 eV.", "The rest of the states lies in shells that aren't named, such as most elements' outer s, or in no orbital, as between the atoms. At the Fermi level it is so large that the named shells are a poor description. Most metals' empty p shells aren't projected on, so their neighbours' counts and shares take in part of that weight."]}, "run_times": {"this_property": ["Our DFT code, r²SCAN single point with density of states, 2 runs (13 atoms, 18×18×18 k-mesh for the density of states, spin-polarised): 30 s (10×10×10 k-mesh) and 45 s (15×15×15 k-mesh) on 16 vCPUs (AMD EPYC)."]}}